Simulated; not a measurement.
{"series": "direct exchange between the top two layers, as the cover changes (dopant: Sn; crystal: Si; face: (001)-2×1; strain: strained by +1.5% in its plane)", "what_changes": "the cover", "about": "These values are gathered from the members' own records, and the series may have further members that aren't given here. A pair of members is compared in the methods that have both. The methods disagree on it if two put it in opposite orders, each by more than any stated margin, and it's otherwise too close to tell if one is within that margin. Signs are counted likewise. A percentage is null where the mean size is within the margin. Agreement between methods doesn't show that they're right.", "quantities": [{"quantity": "the barrier from the lowest earlier minimum on the surface to the saddle, in eV", "methods_and_checks": [{"for": ["Cl", "none"], "about": "Plane-wave PAW DFT on slabs in the DFT code, with no zero-point terms. A learned potential proposed the structures, r²SCAN+rVV10 converged them, and any other method is a single point on those. This sort of step hasn't been checked against measurements. Where 17 of our saddles' energies from the gas were set against experiments, mostly for small molecules on silicon and metals, r²SCAN+rVV10 was off by 0.38 eV on average (70% of their mean size), and too low in 16. On the same structures the error was 0.30 eV (55%) in rev-vdW-DF2, 0.28 eV (51%) in RPBE. RPBE has no dispersion term, so can put a state that dispersion binds, as it does a large adsorbed molecule, far too high. The methods' agreement is therefore also counted without it."}, {"for": ["H"], "about": "Plane-wave PAW DFT on slabs in the DFT code, with no zero-point terms. A learned potential proposed the structures, r²SCAN+rVV10 converged them, and any other method is a single point on those. This sort of step hasn't been checked against measurements. Where 17 of our saddles' energies from the gas were set against experiments, mostly for small molecules on silicon and metals, r²SCAN+rVV10 was off by 0.38 eV on average (70% of their mean size), and too low in 16. On the same structures the error was 0.30 eV (55%) in rev-vdW-DF2, 0.28 eV (51%) in RPBE. RPBE has no dispersion term, so can put a state that dispersion binds, as it does a large adsorbed molecule, far too high. The methods' agreement is therefore also counted without it. A value “on a cluster” is a hybrid's on the slab, corrected to the named method on a cluster that is cut from it, and so isn't independent of that hybrid's."}], "members": [{"member": "Cl", "r²SCAN+rVV10": 3.35, "HSE06-D3(BJ)": 3.49, "rev-vdW-DF2": 3.01, "RPBE": 3.06}, {"member": "H", "r²SCAN+rVV10": 2.99, "HSE06-D3(BJ)": 2.95, "rev-vdW-DF2": 2.5, "RPBE": 2.47, "ωB97M-V on a cluster": 3.21}, {"member": "none", "note": "Its own record lists a doubt. In one of its states a bare dimer is flat, and the methods disagree on what that costs.", "r²SCAN+rVV10": 1.29, "HSE06-D3(BJ)": 1.34, "rev-vdW-DF2": 0.99, "RPBE": 1.01}], "agreement": {"margin": 0.03, "all methods but RPBE and ωB97M-V on a cluster": {"on_each_member's_sign": {"agree": 3, "disagree": 0}, "on_each_pair's_order": {"agree": 3, "disagree": 0}}, "all methods": {"on_each_member's_sign": {"agree": 3, "disagree": 0}, "on_each_pair's_order": {"agree": 3, "disagree": 0}}, "HSE06-D3(BJ) against r²SCAN+rVV10": {"on_each_member's_sign": {"agree": 3, "disagree": 0}, "on_each_pair's_order": {"agree": 3, "disagree": 0}, "mean_difference": 0.05, "mean_absolute_difference_as_percent_of_the_mean_size": 3.0, "mean_absolute_difference_in_changes_between_members_as_percent_of_their_mean_size": 8.7}, "rev-vdW-DF2 against r²SCAN+rVV10": {"on_each_member's_sign": {"agree": 3, "disagree": 0}, "on_each_pair's_order": {"agree": 3, "disagree": 0}, "mean_difference": -0.377, "mean_absolute_difference_as_percent_of_the_mean_size": 14.8, "mean_absolute_difference_in_changes_between_members_as_percent_of_their_mean_size": 9.2}, "RPBE against r²SCAN+rVV10": {"on_each_member's_sign": {"agree": 3, "disagree": 0}, "on_each_pair's_order": {"agree": 3, "disagree": 0}, "mean_difference": -0.363, "mean_absolute_difference_as_percent_of_the_mean_size": 14.3, "mean_absolute_difference_in_changes_between_members_as_percent_of_their_mean_size": 11.7}}}, {"quantity": "the largest rise on the whole way from the reactants to the products, any desorption included, in eV", "methods_and_checks": [{"for": ["Cl", "none"], "about": "Plane-wave PAW DFT on slabs in the DFT code, with no zero-point terms. A learned potential proposed the structures, r²SCAN+rVV10 converged them, and any other method is a single point on those. This sort of step hasn't been checked against measurements. Where 17 of our saddles' energies from the gas were set against experiments, mostly for small molecules on silicon and metals, r²SCAN+rVV10 was off by 0.38 eV on average (70% of their mean size), and too low in 16. On the same structures the error was 0.30 eV (55%) in rev-vdW-DF2, 0.28 eV (51%) in RPBE. RPBE has no dispersion term, so can put a state that dispersion binds, as it does a large adsorbed molecule, far too high. The methods' agreement is therefore also counted without it."}, {"for": ["H"], "about": "Plane-wave PAW DFT on slabs in the DFT code, with no zero-point terms. A learned potential proposed the structures, r²SCAN+rVV10 converged them, and any other method is a single point on those. This sort of step hasn't been checked against measurements. Where 17 of our saddles' energies from the gas were set against experiments, mostly for small molecules on silicon and metals, r²SCAN+rVV10 was off by 0.38 eV on average (70% of their mean size), and too low in 16. On the same structures the error was 0.30 eV (55%) in rev-vdW-DF2, 0.28 eV (51%) in RPBE. RPBE has no dispersion term, so can put a state that dispersion binds, as it does a large adsorbed molecule, far too high. The methods' agreement is therefore also counted without it. A value “on a cluster” is a hybrid's on the slab, corrected to the named method on a cluster that is cut from it, and so isn't independent of that hybrid's."}], "members": [{"member": "Cl", "r²SCAN+rVV10": 3.35, "HSE06-D3(BJ)": 3.49, "rev-vdW-DF2": 3.01, "RPBE": 3.06}, {"member": "H", "r²SCAN+rVV10": 2.99, "HSE06-D3(BJ)": 2.95, "rev-vdW-DF2": 2.5, "RPBE": 2.47, "ωB97M-V on a cluster": 3.21}, {"member": "none", "note": "Its own record lists a doubt. In one of its states a bare dimer is flat, and the methods disagree on what that costs.", "r²SCAN+rVV10": 1.29, "HSE06-D3(BJ)": 1.34, "rev-vdW-DF2": 0.99, "RPBE": 1.01}], "agreement": {"margin": 0.03, "all methods but RPBE and ωB97M-V on a cluster": {"on_each_member's_sign": {"agree": 3, "disagree": 0}, "on_each_pair's_order": {"agree": 3, "disagree": 0}}, "all methods": {"on_each_member's_sign": {"agree": 3, "disagree": 0}, "on_each_pair's_order": {"agree": 3, "disagree": 0}}, "HSE06-D3(BJ) against r²SCAN+rVV10": {"on_each_member's_sign": {"agree": 3, "disagree": 0}, "on_each_pair's_order": {"agree": 3, "disagree": 0}, "mean_difference": 0.05, "mean_absolute_difference_as_percent_of_the_mean_size": 3.0, "mean_absolute_difference_in_changes_between_members_as_percent_of_their_mean_size": 8.7}, "rev-vdW-DF2 against r²SCAN+rVV10": {"on_each_member's_sign": {"agree": 3, "disagree": 0}, "on_each_pair's_order": {"agree": 3, "disagree": 0}, "mean_difference": -0.377, "mean_absolute_difference_as_percent_of_the_mean_size": 14.8, "mean_absolute_difference_in_changes_between_members_as_percent_of_their_mean_size": 9.2}, "RPBE against r²SCAN+rVV10": {"on_each_member's_sign": {"agree": 3, "disagree": 0}, "on_each_pair's_order": {"agree": 3, "disagree": 0}, "mean_difference": -0.363, "mean_absolute_difference_as_percent_of_the_mean_size": 14.3, "mean_absolute_difference_in_changes_between_members_as_percent_of_their_mean_size": 11.7}}}, {"quantity": "the reaction energy, in eV", "methods_and_checks": [{"for": ["Cl", "none"], "about": "Plane-wave PAW DFT on slabs in the DFT code, with no zero-point terms. A learned potential proposed the structures, r²SCAN+rVV10 converged them, and any other method is a single point on those. This sort of step hasn't been checked against measurements. Where 17 of our saddles' energies from the gas were set against experiments, mostly for small molecules on silicon and metals, r²SCAN+rVV10 was off by 0.38 eV on average (70% of their mean size), and too low in 16. On the same structures the error was 0.30 eV (55%) in rev-vdW-DF2, 0.28 eV (51%) in RPBE. RPBE has no dispersion term, so can put a state that dispersion binds, as it does a large adsorbed molecule, far too high. The methods' agreement is therefore also counted without it."}, {"for": ["H"], "about": "Plane-wave PAW DFT on slabs in the DFT code, with no zero-point terms. A learned potential proposed the structures, r²SCAN+rVV10 converged them, and any other method is a single point on those. This sort of step hasn't been checked against measurements. Where 17 of our saddles' energies from the gas were set against experiments, mostly for small molecules on silicon and metals, r²SCAN+rVV10 was off by 0.38 eV on average (70% of their mean size), and too low in 16. On the same structures the error was 0.30 eV (55%) in rev-vdW-DF2, 0.28 eV (51%) in RPBE. RPBE has no dispersion term, so can put a state that dispersion binds, as it does a large adsorbed molecule, far too high. The methods' agreement is therefore also counted without it. A value “on a cluster” is a hybrid's on the slab, corrected to the named method on a cluster that is cut from it, and so isn't independent of that hybrid's."}], "members": [{"member": "Cl", "r²SCAN+rVV10": 0.05, "HSE06-D3(BJ)": 0.08, "rev-vdW-DF2": 0.04, "RPBE": -0.02}, {"member": "H", "r²SCAN+rVV10": 0.11, "HSE06-D3(BJ)": 0.11, "rev-vdW-DF2": 0.08, "RPBE": 0.05, "ωB97M-V on a cluster": 0.15}, {"member": "none", "note": "Its own record lists a doubt. In one of its states a bare dimer is flat, and the methods disagree on what that costs.", "r²SCAN+rVV10": -0.63, "HSE06-D3(BJ)": -0.59, "rev-vdW-DF2": -0.69, "RPBE": -0.72}], "agreement": {"margin": 0.03, "all methods but RPBE and ωB97M-V on a cluster": {"on_each_member's_sign": {"agree": 3, "disagree": 0}, "on_each_pair's_order": {"agree": 2, "disagree": 0, "too_close_to_tell": 1}}, "all methods": {"on_each_member's_sign": {"agree": 2, "disagree": 0, "too_close_to_tell": 1}, "on_each_pair's_order": {"agree": 2, "disagree": 0, "too_close_to_tell": 1}}, "HSE06-D3(BJ) against r²SCAN+rVV10": {"on_each_member's_sign": {"agree": 3, "disagree": 0}, "on_each_pair's_order": {"agree": 2, "disagree": 0, "too_close_to_tell": 1}, "mean_difference": 0.0233, "mean_absolute_difference_as_percent_of_the_mean_size": 8.9, "mean_absolute_difference_in_changes_between_members_as_percent_of_their_mean_size": 5.4}, "rev-vdW-DF2 against r²SCAN+rVV10": {"on_each_member's_sign": {"agree": 3, "disagree": 0}, "on_each_pair's_order": {"agree": 3, "disagree": 0}, "mean_difference": -0.0333, "mean_absolute_difference_as_percent_of_the_mean_size": 12.7, "mean_absolute_difference_in_changes_between_members_as_percent_of_their_mean_size": 6.8}, "RPBE against r²SCAN+rVV10": {"on_each_member's_sign": {"agree": 2, "disagree": 0, "too_close_to_tell": 1}, "on_each_pair's_order": {"agree": 3, "disagree": 0}, "mean_difference": -0.0733, "mean_absolute_difference_as_percent_of_the_mean_size": 27.8, "mean_absolute_difference_in_changes_between_members_as_percent_of_their_mean_size": 4.1}}}]}